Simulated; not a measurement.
{"formula": "Nd3Sb5O12", "space_group": "I-43m", "property": "Mössbauer parameters", "of": {"nucleus": "121Sb"}, "method": {"name": "r²SCAN", "program": "our DFT code", "known_error": "In our tests its isomer shifts missed 16 measured ones by 0.5 mm/s on average, and its quadrupole couplings missed 83 measured ones of various elements, three of them Sb's, by 10% in the median."}, "notes": ["The parameters are for atoms at rest. Velocities are for the γ ray of 37.13 keV. The coupling is eQVzz, for the ground level's tabulated quadrupole moment Q of −543 mb (Stone, IAEA, INDC(NDS)-0833, 2021). A site's number counts its element's sites in the structure's order.", "The isomer shift is against InSb, from the density at the nucleus by a straight line that is fitted to the measured shifts of 16 sites. In our tests that line put InSb itself at +0.47 mm/s, and not at zero. How well it ranks similar crystals hasn't been tested. Any hyperfine field from the 4f moments of Nd is left out.", "Spin–orbit coupling is left out, which can move the gradients at and beside Sb. In our tests it moved some heavy elements' by next to nothing, and Bi's in Bi₂Se₃ by over half.", "The remaining notes are on the crystal's structure and ground state.", "Nd is calculated as trivalent, with its 4f electrons held in the core, so their moment and levels are left out. Its PAW file is pslibrary's, regenerated with an added f projector that was set by agreement with VASP.", "The gap in r²SCAN is usually too narrow, but the 4f levels that are left out, above all Pr's and Tb's, can really lie inside a wide gap, and make the real one narrower still.", "The ground state's values with spin–orbit coupling are our DFT code's without it, plus the changes that VASP finds in r²SCAN, since our DFT code can't add it with our PAW files that hold 4f electrons in the core."], "values": {"sites": {"Sb1": {"isomer_shift_mm_per_s": -3.51, "quadrupole_coupling_mm_per_s": 14.08, "Vzz_1e21_V_per_m2": -32.1, "asymmetry": 0, "Vzz_axis": "along ⟨111⟩"}, "Sb2": {"isomer_shift_mm_per_s": -2.47, "quadrupole_coupling_mm_per_s": 17.14, "Vzz_1e21_V_per_m2": -39.1, "asymmetry": 0.62, "Vzz_axis": "along ⟨100⟩"}}, "mean_isomer_shift_mm_per_s": -2.89}, "structure": {"cell": {"a": 11.048}, "sites": [["Nd", "12d", 0.25, 0.5, 0], ["Sb", "8c", 0.2465, 0.2465, 0.2465], ["Sb", "12e", 0.2803, 0, 0], ["O", "24g", 0.0977, 0.0977, 0.391], ["O", "24g", 0.1383, 0.1383, 0.6658]], "relaxed_in": "r²SCAN", "starting_structure": "a calculated one from the Materials Project"}, "ground_state": {"method": "r²SCAN", "program": "our DFT code", "energy_above_hull_meV_per_atom": 0, "magnetic_order_without_4f_moments": "none"}, "notes_on_the_results": {"notes": ["By Löwdin's projections, Sb1's valence shell holds 1.66 s and 1.95 p electrons, of which the p orbital along the axis of Vzz holds 0.88 electrons, and the two across it 0.54 each on average; Sb2's valence shell holds 1.64 s and 1.99 p electrons, of which the p orbital along the axis of Vzz holds 0.91 electrons, and the two across it 0.54 each on average. These counts move charge from anions to cations, so they compare only between sites with like neighbours, and to about 0.03 electron. In our tests such counts followed large changes of a gradient, but not always those of about 10%. In a few test crystals an s electron was worth about −19 mm/s of shift, and a p electron +1."]}, "run_times": {"this_property": ["Our DFT code, r²SCAN single point with electric field gradients (40 atoms, 4×4×4 k-mesh): 43 s on 4 vCPUs (AMD EPYC).", "Our DFT code, r²SCAN single point (40 atoms, 4×4×4 k-mesh): 68 s on 4 vCPUs (AMD EPYC).", "Together these used 7.4 vCPU-minutes."]}}